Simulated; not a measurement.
{"series": "The resistivity of Ni in place of an atom in conductors for wiring (those whose own defects typically add over 60 µΩ·cm per at.%)", "what_changes": "the conductor, and the site in a compound", "about": "These values are gathered from the members' own records, and the series may have further members that aren't given here. A pair of members is compared in the methods that have both. The methods disagree on it if two put it in opposite orders, each by more than any stated margin, and it's otherwise too close to tell if one is within that margin. Signs are counted likewise. A percentage is null where the mean size is within the margin. Agreement between methods doesn't show that they're right.", "quantities": [{"quantity": "the added resistivity in the dilute limit, in µΩ·cm per at.%, as a mean over directions", "methods_and_checks": ["The cold residual resistivity of a lone relaxed defect, by plane-wave PAW DFT, with no spin–orbit coupling. This method passed its lab check on elemental metals. The main method differed from the measured residual resistivities of 67 solutes and vacancies, in 12 elemental metals, by 30% on average, where our limit for passing is 35%. The 6 vacancies were off by a factor of 1.6 on average (5 too high), and the 12 solutes in cobalt by a factor of 1.6 on average (11 too low). The worst was a magnetic solute, too low by a factor of 4.9 in r²SCAN, but within a quarter in three other functionals. The main method differed from 6 less certain values, among them Ru's only two, by a factor of 2.3 on average. We found no measurement for Rh, Ir or a compound."], "members": [{"member": "CoSi: Ni on the Co site", "note": "Its final runs have a smearing of 0.03 eV, in place of our usual 0.1, unless this note says otherwise. Defects add very much in this crystal, as they do in semimetals. The value is only the slope at vanishing concentration, with the pure, cold crystal's Fermi level. A whole at.% would shift and blur the bands, and may add far less, as it may at room temperature. The small cell's value is 28% higher, so the large one's may not have converged. In r²SCAN, PBEsol, RPBE and LAK the program warns that the defect's disturbance fills the supercell.", "r²SCAN": 67.3, "PBEsol": 60.2, "RPBE": 59.6, "LAK": 75.6}, {"member": "CoSi: Ni on the Si site", "note": "Its final runs have a smearing of 0.03 eV, in place of our usual 0.1, unless this note says otherwise. Defects add very much in this crystal, as they do in semimetals. The value is only the slope at vanishing concentration, with the pure, cold crystal's Fermi level. A whole at.% would shift and blur the bands, and may add far less, as it may at room temperature. The small cell's value is 62% higher, so the large one's may not have converged. It has a moment only in r²SCAN, and r²SCAN tends to overstate metals' moments.", "r²SCAN": 580.0, "PBEsol": 366.0, "RPBE": 376.0}, {"member": "MoSi2: Ni on the Mo site", "note": "Defects add very much in this crystal, as they do in semimetals. The value is only the slope at vanishing concentration, with the pure, cold crystal's Fermi level. A whole at.% would shift and blur the bands, and may add far less, as it may at room temperature.", "r²SCAN": 91.6, "PBEsol": 88.6, "RPBE": 87.8, "LAK": 93.5}, {"member": "MoSi2: Ni on the Si site", "r²SCAN": 134.0, "PBEsol": 190.0, "RPBE": 206.0}, {"member": "Al3Nb: Ni on the Al site 2b", "note": "Its final runs have a smearing of 0.03 eV, in place of our usual 0.1, unless this note says otherwise. Defects add very much in this crystal, as they do in semimetals. The value is only the slope at vanishing concentration, with the pure, cold crystal's Fermi level. A whole at.% would shift and blur the bands, and may add far less, as it may at room temperature. It has a moment only in r²SCAN, and r²SCAN tends to overstate metals' moments.", "r²SCAN": 124.0, "PBEsol": 192.0, "RPBE": 191.0}, {"member": "Al3Nb: Ni on the Al site 4d", "note": "Its final runs have a smearing of 0.03 eV, in place of our usual 0.1, unless this note says otherwise. Defects add very much in this crystal, as they do in semimetals. The value is only the slope at vanishing concentration, with the pure, cold crystal's Fermi level. A whole at.% would shift and blur the bands, and may add far less, as it may at room temperature.", "r²SCAN": 140.0, "PBEsol": 121.0, "RPBE": 119.0, "LAK": 159.0}, {"member": "Al3Nb: Ni on the Nb site", "note": "Its final runs have a smearing of 0.03 eV, in place of our usual 0.1, unless this note says otherwise. Defects add very much in this crystal, as they do in semimetals. The value is only the slope at vanishing concentration, with the pure, cold crystal's Fermi level. A whole at.% would shift and blur the bands, and may add far less, as it may at room temperature.", "r²SCAN": 91.2, "PBEsol": 85.5, "RPBE": 89.8, "LAK": 106.0}, {"member": "RhSi: Ni on the Rh site", "note": "Defects add very much in this crystal, as they do in semimetals. The value is only the slope at vanishing concentration, with the pure, cold crystal's Fermi level. A whole at.% would shift and blur the bands, and may add far less, as it may at room temperature.", "r²SCAN": 51.5, "PBEsol": 51.8, "RPBE": 52.2, "LAK": 52.4}, {"member": "RhSi: Ni on the Si site", "note": "Defects add very much in this crystal, as they do in semimetals. The value is only the slope at vanishing concentration, with the pure, cold crystal's Fermi level. A whole at.% would shift and blur the bands, and may add far less, as it may at room temperature. It has a moment only in r²SCAN and RPBE, and r²SCAN tends to overstate metals' moments.", "r²SCAN": 131.0, "PBEsol": 247.0, "RPBE": 206.0}, {"member": "TiSi: Ni on the Si site", "note": "Defects add very much in this crystal, as they do in semimetals. The value is only the slope at vanishing concentration, with the pure, cold crystal's Fermi level. A whole at.% would shift and blur the bands, and may add far less, as it may at room temperature.", "r²SCAN": 117.0, "PBEsol": 101.0, "RPBE": 108.0, "LAK": 122.0}, {"member": "TiSi: Ni on the Ti site", "note": "Defects add very much in this crystal, as they do in semimetals. The value is only the slope at vanishing concentration, with the pure, cold crystal's Fermi level. A whole at.% would shift and blur the bands, and may add far less, as it may at room temperature.", "r²SCAN": 164.0, "PBEsol": 151.0, "RPBE": 157.0, "LAK": 164.0}, {"member": "VSi2: Ni on the Si site", "note": "Defects add very much in this crystal, as they do in semimetals. The value is only the slope at vanishing concentration, with the pure, cold crystal's Fermi level. A whole at.% would shift and blur the bands, and may add far less, as it may at room temperature.", "r²SCAN": 54.3, "PBEsol": 48.7, "RPBE": 50.2, "LAK": 59.6}, {"member": "VSi2: Ni on the V site", "note": "Defects add very much in this crystal, as they do in semimetals. The value is only the slope at vanishing concentration, with the pure, cold crystal's Fermi level. A whole at.% would shift and blur the bands, and may add far less, as it may at room temperature.", "r²SCAN": 74.1, "PBEsol": 68.5, "RPBE": 71.7, "LAK": 79.0}, {"member": "WSi2: Ni on the Si site", "note": "Defects add very much in this crystal, as they do in semimetals. The value is only the slope at vanishing concentration, with the pure, cold crystal's Fermi level. A whole at.% would shift and blur the bands, and may add far less, as it may at room temperature. The small cell's value is 16% higher, so the large one's may not have converged. Spin–orbit coupling, which these values lack, raises the small cell's by 16%. In r²SCAN, PBEsol, RPBE and LAK the program warns that the defect's disturbance fills the supercell.", "r²SCAN": 157.0, "PBEsol": 134.0, "RPBE": 143.0, "LAK": 173.0}, {"member": "WSi2: Ni on the W site", "note": "Defects add very much in this crystal, as they do in semimetals. The value is only the slope at vanishing concentration, with the pure, cold crystal's Fermi level. A whole at.% would shift and blur the bands, and may add far less, as it may at room temperature.", "r²SCAN": 75.1, "PBEsol": 74.6, "RPBE": 71.7, "LAK": 71.5}], "agreement": {"margin": 0.1, "PBEsol against r²SCAN": {"on_each_member's_sign": {"agree": 15, "disagree": 0}, "on_each_pair's_order": {"agree": 93, "disagree": 12}, "mean_difference": -4.81, "mean_absolute_difference_as_percent_of_the_mean_size": 26.9, "mean_absolute_difference_in_changes_between_members_as_percent_of_their_mean_size": 62.4}, "RPBE against r²SCAN": {"on_each_member's_sign": {"agree": 15, "disagree": 0}, "on_each_pair's_order": {"agree": 92, "disagree": 11, "too_close_to_tell": 2}, "mean_difference": -4.21, "mean_absolute_difference_as_percent_of_the_mean_size": 24.0, "mean_absolute_difference_in_changes_between_members_as_percent_of_their_mean_size": 55.7}, "LAK against r²SCAN": {"on_each_member's_sign": {"agree": 11, "disagree": 0}, "on_each_pair's_order": {"agree": 51, "disagree": 4}, "mean_difference": 6.59, "mean_absolute_difference_as_percent_of_the_mean_size": 7.4, "mean_absolute_difference_in_changes_between_members_as_percent_of_their_mean_size": 17.9}}}]}